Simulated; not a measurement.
{"step": "CH3CH2CH2CH2* → CH3CH2CH2CH* + H*", "face": "θ-CuAl₂(101)", "about": "Part of a network of reactions for the thermal atomic layer deposition of CuAl2 on itself. The slab was cut from the crystal at rev-vdW-DF2's lattice (a = 6.044, c = 4.870 Å), and is 6.3 Å thick, with its lowest 42% of atoms held and Al and Cu outermost. In rev-vdW-DF2 its surface energy is 20% above that of the lowest face that was tried, (001), at chemical potentials midway between those of the film's equilibria with its two neighbouring solids. In rev-vdW-DF2's tests of this slab with Cl, CO and an adatom, a finer k-mesh than the energies' moved an energy of adsorption by up to 0.03 eV (2.5%), a wider cell (where the site was the same) by 0.01 eV (1.1%), and more held layers by 0.11 eV (10.4%), where the percentages are of those energies' mean size. By rev-vdW-DF2's static energies this ending would take up more Al even at the film's Al-poor limit, so a lone fragment here binds to a face that would probably be partly covered. The film is taken to be this form of the crystal, though it may grow in another, or be amorphous.", "method": "Plane-wave PAW DFT in our DFT code. rev-vdW-DF2 made the structures and vibrations, from starts that learned potentials proposed, and r²SCAN+rVV10, optB88-vdW and RPBE are single points on those structures. optB88-vdW is close kin to rev-vdW-DF2, so their agreement shows little, and RPBE has no dispersion, so it binds large fragments too weakly. A star marks what is adsorbed. Each fragment is alone in its cell on a clean face, where a film that grows is crowded and rough. Energies are electronic, with no zero-point energy unless they say so. The slab is Al48Cu24, with its lowest 30 atoms held, in a cell of 1.41 nm² by 25 Å, with a dipole correction. Its k-mesh is 2×2 shifted for structures and 3×3 shifted for energies, which are extrapolated from a Gaussian smearing of 0.2 eV. Each energy had a search for lower electronic states. rev-vdW-DF2's also tested for a magnet, and the other methods have spin only where it found one. Wavenumbers are with the slab held still, so by the reduced mass the stretch of a bond to one of its atoms is too low, by up to about half where that atom is much the lighter. Reactants and products are each at their lowest found, and apart, from runs that aren't among those timed here. Atoms count as bonded within 1.22 times the sum of their covalent radii plus 0.1 Å, and hollows of different stacking aren't told apart.", "search": "The learned potential PET-MAD began 18 scans and 40 guesses with the bonds half made, and refined the lowest, which it also tried at 24 other places. Another learned potential climbed from 32 copies of the lowest tops. DFT tried 4 of the lowest paths, and a lower one may exist. Moves between sites and conformers are taken to be faster than the step. One calculator jumped between all these structures, which is the likely cause of any warning on its trajectory's energy.", "known_errors": ["Against 15 barriers of small molecules on Ru, Rh, Ir and NiAl, derived from measurements (three are those of functionals that match molecular beams, one of them RPBE), the mean absolute error was 0.41 eV (46% of the mean size) in rev-vdW-DF2, 0.50 (55%) in r²SCAN+rVV10, 0.35 (39%) in optB88-vdW and 0.16 (18%) in RPBE. On average rev-vdW-DF2 put the 7 from the gas 0.56 eV (77%) too low, the 5 splittings on the surface 0.29 eV (31%) too low and the 3 recombinations 0.28 eV (22%) too high. In rev-vdW-DF2, 29 differences between them of over 0.2 eV (0.87 on average) were 58% off, and 86% had the right sign. So rev-vdW-DF2 missed our pass mark (0.2 eV and 25%, with differences under 50% off and 85% right in sign). RPBE met it. Trends between faces are barely tested. No measured case had a halogen, a precursor or a large ligand, or was on Mo or a silicide.", "A random 162 steps were searched again on PET-MAD alone, about three times as hard and from another seed. In rev-vdW-DF2 its top was over 0.1 eV lower (about 14% of a typical barrier) in 24, and that much higher in 11. Only 10 of the lower ones were converged saddles that lead to the products, and those were at most 0.5 eV lower.", "As a test of the program alone, VASP made r²SCAN+rVV10 single points on the same structures for 1099 steps of smaller fragments without spin. Its barriers differed from our DFT code's by a mean 0.004 eV (0.6% of their mean size), and by at most 0.03."], "outcome": "The top is a saddle that was converged on DFT's forces, with a negative curvature along its mode. DFT relaxations from its two sides gave the structures before and after it. Those could stop at 0.05 eV/Å, so either may be a shelf and no true minimum.", "top_above_the_reactants_eV": {"rev-vdW-DF2": 1.29, "r²SCAN+rVV10": 1.26, "optB88-vdW": 1.36, "RPBE": 1.36, "range": "0.10 eV, 8% of their mean size (0.10 eV without RPBE)"}, "reaction_energy_eV": {"rev-vdW-DF2": 0.56, "r²SCAN+rVV10": 0.48, "optB88-vdW": 0.6, "RPBE": 0.67, "range": "0.19 eV, 33% of their mean size (0.12 eV without RPBE)", "signs": "agree"}, "rates": {"about": "By transition-state theory, at kT/h over the highest in free energy of the top and the two sides, with no tunnelling, diffusion or count of equivalent paths. Where two fragments meet, a constant is per site, and is to be multiplied by both coverages. The adsorbate's atoms vibrate harmonically on a rigid slab, with imaginary modes and those under 50 cm⁻¹ raised to that, which understates the entropy of what is loosely bound.", "°C": [200, 300, 400], "forward": {"rev-vdW-DF2_zero_point_change_to_the_top_eV": -0.16, "rev-vdW-DF2_prefactor_over_the_top_at_300_°C_per_s": "5.0e+12", "log10_rate_constant_per_s": {"rev-vdW-DF2": [0.5, 2.7, 4.3], "r²SCAN+rVV10": [0.9, 3.0, 4.5], "optB88-vdW": [-0.2, 2.1, 3.7], "RPBE": [-0.2, 2.1, 3.7], "range": [1.1, 0.9, 0.8], "range_without_RPBE": [1.1, 0.9, 0.8]}}, "backward": {"rev-vdW-DF2_zero_point_change_to_the_top_eV": -0.02, "rev-vdW-DF2_prefactor_over_the_top_at_300_°C_per_s": "1.5e+13", "log10_rate_constant_per_s": {"rev-vdW-DF2": [5.5, 6.9, 7.9], "r²SCAN+rVV10": [5.0, 6.5, 7.5], "optB88-vdW": [5.1, 6.6, 7.6], "RPBE": [5.9, 7.2, 8.1], "range": [0.9, 0.7, 0.6], "range_without_RPBE": [0.5, 0.4, 0.4]}}}, "in_rev-vdW-DF2": {"apart": {"CH3CH2CH2CH2*": "C to 1 Al", "CH3CH2CH2CH*": "C to 2 Al and 1 Cu", "H*": "H to 1 Al and 1 Cu"}, "along_the_path": {"before": {"eV_against_the_top_on_the_structures_mesh": -1.24, "parting_C1–H2_Å": 1.11, "bonded": "C to 1 Al"}, "top": {"eV_against_the_top_on_the_structures_mesh": 0.0, "parting_C1–H2_Å": 1.92, "bonded": "C to 1 Al and 1 Cu; H to 1 Cu"}, "after": {"eV_against_the_top_on_the_structures_mesh": -0.2, "parting_C1–H2_Å": 2.64, "bonded": "C to 1 Al and 1 Cu; H to 1 Al and 1 Cu"}}, "at_the_top": {"bonds_to_the_slab_Å": {"C1–Al(s)": [1.98], "C1–Cu(s)": [2.1], "H2–Cu(s)": [1.54]}, "own_bonds_Å": {"C1–C4": 1.52, "C4–C7": 1.54, "C7–C10": 1.53}, "bader_charge_e": -1.01, "bader_charges_e": {"C1": -0.81, "C4": 0.06, "C7": 0.06, "C10": 0.03}, "work_function_eV": {"clean": 4.6, "with_it": 4.39}, "d_band_centre_of_the_bonded_atoms_when_clean_eV": -3.3, "largest_move_of_a_slab_atom_Å": 0.19, "wavenumbers_cm-1": "863i 3i 43 76 103 177 208 240 351 421 492 515 723 838 852 870 992 1013 1040 1068 1172 1230 1260 1278 1312 1361 1415 1435 1446 1453 1691 2865 2894 2912 2933 2947 2960 2995 3009", "structure_Å": "C1 0.00 0.00 1.42; H2 1.33 -1.34 1.09; H3 0.80 0.51 1.99; C4 -0.93 -0.81 2.31; H5 -0.36 -1.54 2.91; H6 -1.62 -1.41 1.68; C7 -1.77 0.06 3.26; H8 -1.09 0.64 3.91; H9 -2.34 0.80 2.66; C10 -2.73 -0.78 4.10; H11 -3.32 -0.15 4.78; H12 -2.18 -1.51 4.72; H13 -3.43 -1.34 3.46; Cu(s) 0.69 -1.03 -0.27; Al(s) -0.76 1.13 -0.02"}}, "run_times": ["a search for a fragment's poses with the learned potential PET-MAD (85 atoms): 580 s on 16 vCPUs (Intel Xeon).", "a search for a step's saddles with the learned potential PET-MAD (85 atoms): 483 s on 16 vCPUs (Intel Xeon).", "rev-vdW-DF2 search for a saddle and its ends in our DFT code, with the learned potential PET-MAD choosing the steps, 2 runs (85 atoms): 396 to 1,546 s each on 16 vCPUs (AMD EPYC, Intel Xeon).", "rev-vdW-DF2 relaxation of a slab in our DFT code (72 atoms): 53 s on 16 vCPUs (Intel Xeon).", "rev-vdW-DF2 single point on a slab in our DFT code, with a search for lower electronic states, 3 runs (72 to 85 atoms): 18 to 295 s each on 16 vCPUs (AMD EPYC, Intel Xeon).", "r²SCAN+rVV10 single point on a slab in our DFT code, with a search for lower electronic states, 2 runs (72 to 85 atoms): 203 to 322 s each on 16 vCPUs (AMD EPYC, Intel Xeon).", "optB88-vdW single point on a slab in our DFT code, with a search for lower electronic states, 2 runs (72 to 85 atoms): 32 to 87 s each on 16 vCPUs (Intel Xeon).", "RPBE single point on a slab in our DFT code, with a search for lower electronic states, 2 runs (72 to 85 atoms): 27 to 43 s each on 16 vCPUs (AMD EPYC).", "searches for saddles and their ends with a learned potential, and not DFT (85 atoms): 23 s on one shared H100.", "rev-vdW-DF2 force constants of an adsorbate by finite differences in our DFT code, 3 runs (85 atoms): 401 to 498 s each on 16 vCPUs (AMD EPYC, Intel Xeon)."]}